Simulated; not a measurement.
{"formula": "MgNbPd6", "space_group": "P4/mmm", "property": "plasma frequency and Fermi velocity", "method": {"name": "r²SCAN", "program": "The DFT code and BoltzTraP2 26.3.1", "known_error": "In our tests on 28 metals, its plasma frequencies missed the measured ones by 13% in the median and were mostly too high, most of all in the magnets Fe and FeSn, at 1.7 and 2.6 times the measured."}, "notes": ["BoltzTraP2 interpolated the bands from 405 irreducible k-points. The sums over the Fermi surface are at 300 K, without spin–orbit coupling. The plasma frequency is Drude's, unscreened. All electrons are taken to have one mean free path λ, which isn't calculated. Correlations that make electrons heavier are left out."], "structure": {"cell": {"a": 3.944, "c": 7.827}, "sites": [["Mg", "1a", 0, 0, 0], ["Nb", "1b", 0, 0, 0.5], ["Pd", "1c", 0.5, 0.5, 0], ["Pd", "1d", 0.5, 0.5, 0.5], ["Pd", "4i", 0, 0.5, 0.2564]], "relaxed_in": "r²SCAN", "starting_structure": "a calculated one from the Open Quantum Materials Database"}, "values": {"plasma_frequency_eV": 3.38, "rms_fermi_velocity_1e5_m_per_s": 4.22, "resistivity_times_mean_free_path_1e-16_ohm_m2": 21.5, "lowest_plasma_frequency_eV": 2.33, "highest_plasma_frequency_eV": 3.8, "resistivity_times_mean_free_path_along_best_axis_1e-16_ohm_m2": 18.0, "resistivity_times_mean_free_path_along_worst_axis_1e-16_ohm_m2": 34.7}, "ground_state": {"method": "r²SCAN", "program": "dft", "energy_above_hull_meV_per_atom": 0, "magnetic_order": "none"}, "notes_on_the_results": {"notes": ["The plasma frequency is 3.80 eV in the ab plane and 2.33 along c, with a root mean square of 3.38. On their own k-mesh, these sums have 0.37 states per eV and atom at the Fermi level.", "The resistivity times λ is 18.0 × 10⁻¹⁶ Ω m² in the ab plane and 34.7 along c, with a harmonic mean of 21.5."]}, "run_times": {"this_property": ["r²SCAN single point with band energies, 2 runs (8 atoms, 384 k-points): 14 s (bands at 72 k-points) and 18 s (bands at 168 k-points) on 4 vCPUs (AMD EPYC).", "r²SCAN single point with band energies, 3 runs (8 atoms, 384 k-points): from 10 s (bands at 405 k-points) to 12 s (bands at 320 k-points) on 16 vCPUs (AMD EPYC), summing to 33 s.", "BoltzTraP2, band interpolation and Boltzmann transport, 3 runs (8 atoms, 7 bands): from 5 s (72 irreducible k-points) to 6 s (405 irreducible k-points) on 4 vCPUs (AMD EPYC), summing to 17 s.", "Together these used 12 vCPU-minutes."]}}